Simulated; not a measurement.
{"formula": "Y8NSe4S3", "space_group": "R-3m", "property": "Bader charges", "method": {"name": "r²SCAN, with Bader's analysis of the density", "program": "our DFT code", "known_error": "In our tests on over 100 crystals, our DFT code's and VASP's mean charges of an element differed by 0.01 e in the median, and by about 0.3 e at most, in perchlorates, where our DFT code's match a calculation with all the electrons."}, "notes": ["Sites are numbered by element in the order of the structure's list, and are given only where an element's atoms differ by 0.05 e or more.", "A Bader charge is not an oxidation state: in a salt it's usually smaller, and in an alloy it also counts how the atoms share the space.", "Our own script averages the atoms' charges, and gives any maximum of the density on a bond between two like atoms of a non-metal or metalloid to those atoms.", "Electrons between the atoms, as in an electride, count as an atom's unless the density has a maximum there."], "values": {"mean_charges_e": {"Y": 1.71, "N": -2.18, "Se": -1.53, "S": -1.78}, "charges_of_unlike_sites_e": {"Se1": -1.47, "Se2": -1.55}, "mean_basin_volumes_Å3": {"Y": 15.6, "N": 18.7, "Se": 31.2, "S": 26.6}}, "structure": {"cell": {"a": 7.829, "c": 19.667}, "sites": [["Y", "6c", 0, 0, 0.2581], ["Y", "18h", 0.1534, 0.8466, 0.0705], ["N", "3a", 0, 0, 0], ["Se", "3b", 0, 0, 0.5], ["Se", "9d", 0.5, 0, 0.5], ["S", "9e", 0.5, 0, 0]], "relaxed_in": "r²SCAN", "starting_structure": "a calculated one from the Alexandria database"}, "ground_state": {"method": "r²SCAN", "program": "our DFT code", "energy_above_hull_meV_per_atom": 28, "magnetic_order": "none"}, "run_times": {"this_property": ["Our DFT code, r²SCAN single point with Bader charges (16 atoms, 9×9×9 k-mesh): 23 s on 16 vCPUs (Intel Xeon)."]}}